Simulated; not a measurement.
{"material": "Cu(001) on YOF(0001) (rhombohedral oxyfluoride structure)", "family": "metal films on oxides and halides", "design": {"metal": "Cu(001)", "substrate": "YOF(0001)"}, "interface": "Cu(001) on YOF(0001) (rhombohedral oxyfluoride structure)", "metal_structure": "fcc", "model": "A clean film on a clean face, at 0 K. It is strained to a common cell with at least six of its atoms to a layer, and never to a smaller one or a multiple of that, even where the two lattices match, so it usually meets the face at many different sites. The work of adhesion is the work to part them, or twice the metal's surface energy if that is less. The contact angle follows from it by the Young–Dupré equation.", "method": "r²SCAN+rVV10 with PAW at 450 eV, in the DFT code. The learned potential PET-MAD searched for the face's reconstruction and the film's placing, and DFT relaxed the lowest that it found, with the ceramic's lower half held and the film's outer layers rigid. There is no dipole correction. Each material's crystal and surface energy, and an insulator's band edges, were calculated once beforehand, and aren't among this design's timed runs.", "check_against_measurements": {"summary": "The work of adhesion was compared with published wetting, mostly read at second hand (Harding 1970, Ogino 1973, Li 1992, Gladkikh 2015, and others). Nearly all is of liquid drops, whose works were divided by 0.78, the median ratio of the liquids' measured tensions to the calculated surface energies. On 46 pairs, changes were 0.73 J/m² off, against 0.84 for predicting none, but changes of substrate alone were no better than predicting none, and Fe, Co and Ni on silica came out about 1 J/m² too low. So the least change is supported only for a change of metal. A single contact angle, fitted to all pairs, does better, at 0.60. Pairs that reacted in the laboratory were left out, though some are allowed here, such as Ti on MgO. The angle was not scored, and the height and the barrier are unchecked. Three pairs that were found later, on Y₂O₃ and BaTiO₃, were missed by 0.4 to 0.6 J/m², and leave those figures nearly as they are. Only 16 of the listed crystals were compared, so the rest are unchecked, as are films of Sb, Bi and compounds.", "properties": {"work of adhesion": {"bar": "missed, with an error in a change of 0.73 J/m² where at most 0.45 was allowed, and 73% of signs right where 80% were needed", "least_change_taken_as_resolved": "0.8 J/m²"}}, "failed": {"a work of adhesion's change between two substrates": "an error in a change of 0.68 J/m², against a bar of 0.45 and 0.60 for predicting no change"}}, "work_of_adhesion_J_per_m2": 0.49, "work_to_part_J_per_m2": 0.49, "work_to_part_before_sides_relax_J_per_m2": 0.51, "work_to_part_by_PET_MAD_J_per_m2": 0.34, "given_back_as_sides_relax_J_per_m2": {"film": 0.01, "ceramic": 0.01}, "contact_angle_degrees": 139, "metal_surface_energy_J_per_m2": 2.02, "ceramic_surface_energy_mean_of_both_faces_J_per_m2": 0.68, "first_layer_above_highest_ceramic_atom_angstrom": 2.36, "first_layer_to_nearest_ceramic_atom": {"Cu–F": {"least_angstrom": 2.3, "mean_angstrom": 2.76, "film_atoms": 12, "film_atoms_near_the_least": 5, "near_means_within_angstrom": 0.35}, "Cu–Y": {"least_angstrom": 3.52, "mean_angstrom": 3.7, "film_atoms": 12, "film_atoms_near_the_least": 11, "near_means_within_angstrom": 0.35}, "Cu–O": {"least_angstrom": 4.02, "mean_angstrom": 4.23, "film_atoms": 12, "film_atoms_near_the_least": 9, "near_means_within_angstrom": 0.35}}, "in_the_top_angstrom_of_a_cell_of_the_bare_face": "1 F", "area_angstrom2": 74.5, "film_principal_strains": [0.0239, -0.0439], "angle_as_laid_between_film_shortest_in_plane_bond_and_face_shortest_repeat_degrees": 0.0, "k_mesh": [4, 3, 1], "electron_barrier_with_HSE06_edges_eV": 3.07, "ceramic_HSE06_gap_on_its_mesh_eV": 6.66, "barrier_range_over_the_middle_atoms_eV": 0.1, "barrier_definition": "The bulk's HSE06 conduction edge, lined up on the electrostatic potential at the slab's middle atoms, less the slab's r²SCAN+rVV10 Fermi level. The range is the span of those atoms' line-ups. That span is between single sites of a thin, relaxed slab, and isn't the mean's error. In 173 test designs the innermost atoms alone moved the mean by at most about 0.25 eV.", "bulk_HSE06_and_r2SCAN_edges_seconds_on_16_CPUs": 13, "crystals": ["YOF is indexed in R-3m, with a = 3.786 Å, c = 18.834 Å, as DFT relaxed it. It started from the Crystallography Open Database's entry 2106385, which PET-MAD relaxed first."], "structure_relaxed_by_PET_MAD": {"cell_angstrom": [[-3.786, 6.558, 0.0], [-7.572, -6.558, 0.0], [0.0, 0.0, 29.966]], "elements": ["F", "F", "F", "F", "F", "F", "Y", "Y", "Y", "Y", "Y", "Y", "O", "O", "O", "O", "O", "O", "O", "O", "O", "O", "O", "O", "Y", "Y", "Y", "Y", "Y", "Y", "F", "F", "F", "F", "F", "F", "F", "F", "F", "F", "F", "F", "Y", "Y", "Y", "Y", "Y", "Y", "O", "O", "O", "O", "O", "O", "O", "O", "O", "O", "O", "O", "Y", "Y", "Y", "Y", "Y", "Y", "F", "F", "F", "F", "F", "F", "Cu", "Cu", "Cu", "Cu", "Cu", "Cu", "Cu", "Cu", "Cu", "Cu", "Cu", "Cu", "Cu", "Cu", "Cu", "Cu", "Cu", "Cu", "Cu", "Cu", "Cu", "Cu", "Cu", "Cu", "Cu", "Cu", "Cu", "Cu", "Cu", "Cu", "Cu", "Cu", "Cu", "Cu", "Cu", "Cu", "Cu", "Cu", "Cu", "Cu", "Cu", "Cu", "Cu", "Cu", "Cu", "Cu", "Cu", "Cu"], "positions_angstrom": [[-7.573, -0.001, 5.5], [-5.68, 3.278, 5.5], [-5.68, -3.28, 5.5], [-3.787, -0.001, 5.5], [-1.894, 3.278, 5.5], [-3.787, 6.556, 5.5], [-5.68, 1.092, 6.562], [-3.786, 4.37, 6.562], [-3.786, -2.187, 6.562], [-1.894, 1.092, 6.562], [-7.572, -2.187, 6.562], [-9.466, 1.092, 6.562], [-3.787, 2.185, 7.126], [-9.466, -1.094, 7.126], [-1.894, -1.094, 7.126], [-7.573, -4.373, 7.126], [-5.68, -1.094, 7.126], [-7.573, 2.185, 7.126], [-5.679, 1.092, 8.813], [-3.786, 4.371, 8.813], [-3.786, -2.187, 8.813], [-1.893, 1.092, 8.813], [-7.572, -2.187, 8.813], [-9.465, 1.092, 8.813], [-3.786, 2.185, 9.375], [-9.465, -1.094, 9.375], [-1.893, -1.094, 9.375], [-7.572, -4.372, 9.375], [-5.679, -1.094, 9.375], [-7.572, 2.185, 9.375], [-7.572, 0.0, 10.426], [-5.679, 3.279, 10.426], [-5.679, -3.279, 10.426], [-3.786, 0.0, 10.426], [-1.893, 3.279, 10.426], [0.0, 0.0, 10.426], [-3.786, 2.188, 11.842], [-9.469, -1.092, 11.843], [-1.895, -1.092, 11.841], [-7.577, -4.372, 11.839], [-5.675, -1.086, 11.838], [-7.569, 2.189, 11.84], [-7.572, 0.005, 12.852], [-5.683, 3.283, 12.863], [-5.678, -3.276, 12.852], [-3.788, 0.0, 12.86], [-1.895, 3.28, 12.853], [-3.789, 6.559, 12.856], [-5.674, 1.099, 13.451], [-3.794, 4.372, 13.448], [-3.79, -2.184, 13.448], [-1.898, 1.089, 13.445], [-7.564, -2.183, 13.429], [-9.47, 1.098, 13.432], [-7.581, 0.008, 15.13], [-5.7, 3.288, 15.172], [-5.671, -3.279, 15.157], [-3.788, -0.014, 15.167], [-1.883, 3.285, 15.131], [-3.778, 6.563, 15.158], [-5.682, 1.094, 15.695], [-3.783, 4.368, 15.688], [-3.795, -2.182, 15.702], [-1.899, 1.099, 15.684], [-7.571, -2.176, 15.67], [-9.463, 1.092, 15.673], [-3.761, 2.205, 16.742], [-9.435, -1.124, 16.807], [-1.852, -1.066, 16.832], [-7.581, -4.338, 16.803], [-5.743, -1.071, 16.795], [-7.599, 2.128, 16.824], [-10.497, 5.852, 19.012], [-8.303, 6.963, 19.116], [-6.12, 8.063, 19.126], [-11.475, 2.592, 18.95], [-9.248, 3.678, 19.096], [-7.062, 4.764, 19.131], [-4.864, 5.866, 18.988], [-10.212, 0.413, 19.095], [-7.989, 1.497, 18.986], [-9.565, 9.143, 19.114], [-7.378, 10.233, 19.114], [-12.754, 4.792, 18.983], [-12.244, 6.415, 20.806], [-10.061, 7.487, 20.841], [-7.843, 8.601, 20.881], [-5.612, 9.721, 20.833], [-11.012, 4.222, 20.801], [-8.794, 5.315, 20.866], [-6.569, 6.415, 20.869], [-4.372, 7.514, 20.818], [-9.737, 2.043, 20.838], [-7.526, 3.111, 20.857], [-5.311, 4.245, 20.858], [-3.114, 5.332, 20.84], [-10.522, 5.869, 22.686], [-8.314, 6.962, 22.686], [-6.105, 8.055, 22.686], [-11.469, 2.59, 22.686], [-9.26, 3.683, 22.686], [-7.052, 4.776, 22.686], [-4.843, 5.869, 22.686], [-10.207, 0.404, 22.686], [-7.998, 1.497, 22.686], [-9.576, 9.148, 22.686], [-7.367, 10.241, 22.686], [-12.731, 4.776, 22.686], [-12.258, 6.416, 24.466], [-10.049, 7.508, 24.466], [-7.84, 8.601, 24.466], [-5.632, 9.694, 24.466], [-10.996, 4.23, 24.466], [-8.787, 5.323, 24.466], [-6.578, 6.416, 24.466], [-4.37, 7.508, 24.466], [-9.734, 2.044, 24.466], [-7.525, 3.137, 24.466], [-5.316, 4.23, 24.466], [-3.108, 5.323, 24.466]]}, "structure_relaxed_by_DFT": {"cell_angstrom": [[-3.786, 6.558, 0.0], [-7.572, -6.558, 0.0], [0.0, 0.0, 29.966]], "elements": ["F", "F", "F", "F", "F", "F", "Y", "Y", "Y", "Y", "Y", "Y", "O", "O", "O", "O", "O", "O", "O", "O", "O", "O", "O", "O", "Y", "Y", "Y", "Y", "Y", "Y", "F", "F", "F", "F", "F", "F", "F", "F", "F", "F", "F", "F", "Y", "Y", "Y", "Y", "Y", "Y", "O", "O", "O", "O", "O", "O", "O", "O", "O", "O", "O", "O", "Y", "Y", "Y", "Y", "Y", "Y", "F", "F", "F", "F", "F", "F", "Cu", "Cu", "Cu", "Cu", "Cu", "Cu", "Cu", "Cu", "Cu", "Cu", "Cu", "Cu", "Cu", "Cu", "Cu", "Cu", "Cu", "Cu", "Cu", "Cu", "Cu", "Cu", "Cu", "Cu", "Cu", "Cu", "Cu", "Cu", "Cu", "Cu", "Cu", "Cu", "Cu", "Cu", "Cu", "Cu", "Cu", "Cu", "Cu", "Cu", "Cu", "Cu", "Cu", "Cu", "Cu", "Cu", "Cu", "Cu"], "positions_angstrom": [[-7.573, -0.001, 5.5], [-5.68, 3.278, 5.5], [-5.68, -3.28, 5.5], [-3.787, -0.001, 5.5], [-1.894, 3.278, 5.5], [-3.787, 6.556, 5.5], [-5.68, 1.092, 6.562], [-3.786, 4.37, 6.562], [-3.786, -2.187, 6.562], [-1.894, 1.092, 6.562], [-7.572, -2.187, 6.562], [-9.466, 1.092, 6.562], [-3.787, 2.185, 7.126], [-9.466, -1.094, 7.126], [-1.894, -1.094, 7.126], [-7.573, -4.373, 7.126], [-5.68, -1.094, 7.126], [-7.573, 2.185, 7.126], [-5.679, 1.092, 8.813], [-3.786, 4.371, 8.813], [-3.786, -2.187, 8.813], [-1.893, 1.092, 8.813], [-7.572, -2.187, 8.813], [-9.465, 1.092, 8.813], [-3.786, 2.185, 9.375], [-9.465, -1.094, 9.375], [-1.893, -1.094, 9.375], [-7.572, -4.372, 9.375], [-5.679, -1.094, 9.375], [-7.572, 2.185, 9.375], [-7.572, 0.0, 10.426], [-5.679, 3.279, 10.426], [-5.679, -3.279, 10.426], [-3.786, 0.0, 10.426], [-1.893, 3.279, 10.426], [0.0, 0.0, 10.426], [-3.786, 2.187, 11.793], [-9.468, -1.095, 11.794], [-1.894, -1.095, 11.792], [-7.576, -4.374, 11.792], [-5.677, -1.091, 11.789], [-7.57, 2.186, 11.791], [-7.572, 0.001, 12.83], [-5.682, 3.28, 12.838], [-5.678, -3.28, 12.833], [-3.787, -0.004, 12.836], [-1.893, 3.277, 12.834], [-3.787, 6.558, 12.838], [-5.675, 1.094, 13.402], [-3.79, 4.372, 13.405], [-3.79, -2.188, 13.401], [-1.896, 1.087, 13.401], [-7.566, -2.186, 13.391], [-9.467, 1.095, 13.393], [-7.581, 0.003, 15.073], [-5.694, 3.282, 15.097], [-5.676, -3.285, 15.095], [-3.786, -0.014, 15.096], [-1.885, 3.278, 15.076], [-3.778, 6.565, 15.097], [-5.68, 1.09, 15.651], [-3.785, 4.367, 15.654], [-3.79, -2.188, 15.659], [-1.898, 1.093, 15.652], [-7.572, -2.181, 15.64], [-9.46, 1.09, 15.649], [-3.777, 2.193, 16.642], [-9.446, -1.121, 16.693], [-1.865, -1.08, 16.697], [-7.584, -4.343, 16.717], [-5.724, -1.079, 16.675], [-7.582, 2.145, 16.704], [-10.509, 5.865, 19.044], [-8.307, 6.964, 19.11], [-6.116, 8.056, 19.12], [-11.472, 2.586, 18.979], [-9.253, 3.681, 19.092], [-7.063, 4.772, 19.123], [-4.85, 5.868, 19.041], [-10.209, 0.408, 19.095], [-7.996, 1.499, 19.02], [-9.567, 9.152, 19.107], [-7.371, 10.238, 19.114], [-12.741, 4.786, 19.02], [-12.25, 6.416, 20.82], [-10.057, 7.499, 20.837], [-7.843, 8.603, 20.872], [-5.618, 9.709, 20.833], [-11.007, 4.222, 20.808], [-8.794, 5.317, 20.86], [-6.574, 6.416, 20.861], [-4.371, 7.516, 20.828], [-9.737, 2.043, 20.834], [-7.528, 3.122, 20.852], [-5.316, 4.238, 20.854], [-3.111, 5.329, 20.844], [-10.523, 5.869, 22.667], [-8.315, 6.962, 22.667], [-6.106, 8.055, 22.667], [-11.47, 2.59, 22.667], [-9.261, 3.683, 22.667], [-7.053, 4.776, 22.667], [-4.844, 5.869, 22.667], [-10.208, 0.405, 22.667], [-7.999, 1.498, 22.667], [-9.577, 9.148, 22.667], [-7.368, 10.241, 22.667], [-12.732, 4.776, 22.667], [-12.259, 6.416, 24.448], [-10.05, 7.509, 24.448], [-7.842, 8.602, 24.448], [-5.633, 9.694, 24.448], [-10.997, 4.23, 24.448], [-8.788, 5.323, 24.448], [-6.58, 6.416, 24.448], [-4.371, 7.509, 24.448], [-9.735, 2.044, 24.448], [-7.526, 3.137, 24.448], [-5.318, 4.23, 24.448], [-3.109, 5.323, 24.448]]}, "run_times": ["search of a film's placings with PET-MAD (120 atoms): 77 s on 16 vCPUs (AMD EPYC).", "r²SCAN+rVV10 relaxation of a slab, 5 runs (48 to 120 atoms): 40 to 376 s each on 16 vCPUs (AMD EPYC, Intel Xeon).", "r²SCAN+rVV10 levels of a slab (120 atoms): 116 s on 16 vCPUs (AMD EPYC)."]}